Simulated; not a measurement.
{"formula": "Mg4NiPt3", "space_group": "I4/mmm", "property": "Bader charges", "method": {"name": "r²SCAN, with Bader's analysis of the density", "program": "our DFT code", "known_error": "In our tests on over 100 crystals, our DFT code's and VASP's mean charges of an element differed by 0.01 e in the median, and by about 0.3 e at most, in perchlorates, where our DFT code's match a calculation with all the electrons."}, "notes": ["Sites are numbered by element in the order of the structure's list, and are given only where an element's atoms differ by 0.05 e or more.", "A Bader charge is not an oxidation state: in a salt it's usually smaller, and in an alloy it also counts how the atoms share the space.", "Our own script averages the atoms' charges, and gives any maximum of the density on a bond between two like atoms of a non-metal or metalloid to those atoms.", "Electrons between the atoms, as in an electride, count as an atom's unless the density has a maximum there.", "The values leave out spin–orbit coupling."], "structure": {"cell": {"a": 4.475, "c": 12.03}, "sites": [["Mg", "8g", 0, 0.5, 0.1237], ["Ni", "2a", 0, 0, 0], ["Pt", "2b", 0, 0, 0.5], ["Pt", "4e", 0, 0, 0.2471]], "relaxed_in": "r²SCAN", "starting_structure": "a calculated one from the Alexandria database"}, "values": {"mean_charges_e": {"Mg": 1.61, "Ni": -0.83, "Pt": -1.88}, "charges_of_unlike_sites_e": {"Pt1": -2.14, "Pt2": -1.74}, "mean_basin_volumes_Å3": {"Mg": 5.1, "Ni": 18.7, "Pt": 27.1}}, "ground_state": {"method": "r²SCAN", "program": "our DFT code", "energy_above_hull_meV_per_atom": 42, "magnetic_order": "none"}, "run_times": {"this_property": ["Our DFT code, r²SCAN single point with Bader charges (8 atoms, 800 k-points): 35 s on 4 vCPUs (Intel Xeon)."]}}